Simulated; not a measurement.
{"material": "amorphous Zn₀.₈Ti₀.₂O₁.₂ on GaN", "family": "amorphous insulators on GaN and silicon carbide", "design": {"channel": "GaN", "host": "Zn", "guest": "Ti", "share": 0.2, "nitrogen": 0}, "what": "one periodic stack of amorphous Zn₀.₈Ti₀.₂O₁.₂ and GaN(0001), with two interfaces", "formula": "Ga120Ti12Zn48H18N120O81", "method": "Quenched from the melt with the learned potential PET-MAD, and partly relaxed in r²SCAN with the channel's inner planes held. The barriers use this stack's line-up, HSE06 edges for the channel, and dielectric-dependent PBE0 edges for the vibrating glass. The channel is two mirrored halves, whose backs are capped with hydrogen and face each other across a gap.", "check_against_measurements": {"summary": "Barriers for holes were compared with 18 photoemission values from three groups, mostly of simple oxides on GaN. A change of insulator within one group's values was 0.63 eV off, against 1.03 eV for predicting no change, but among the metal oxides alone it was hardly better than predicting no change. Barriers for electrons failed the same check (1.6 eV off, no better than no change), and oxynitrides, the interface's own dipole and the other properties are unchecked.", "properties": {"barrier for holes": {"bar": "missed, with an error in a change of 0.63 eV, where 0.5 was allowed and predicting no change gives 1.03", "least_change_taken_as_resolved": "0.65 eV"}}, "failed": {"barrier for electrons": "an error in a change of 1.63 eV, against a bar of 0.50 and 1.60 for predicting no change"}}, "known_limit": "Against 12 measured cases on GaN and SiC, ten of this method's conduction edges were within about 0.8 eV, as often high as low. MgO's was about 3 eV too low, and that of an oxide of Al and Ti 1.5 eV too high. So a change in the barrier for electrons between insulators was no better than predicting none.", "caveats": ["By our own rule, a cell is partly crystallised if its cations' strongest Bragg peak is over half a perfect crystal's. Glassy ones have 0.15 to 0.4 of it, and some lie between.", "The hybrid's gaps of these glasses can miss those of real films by about 2 eV either way. Silica's is 9.9 eV against a measured 8.9 (Afanas'ev and Stesmans, 2000), and MgO's barriers on GaN are 2.3 eV for holes and 0.1 for electrons, against a measured 1.2 and 2.8 (Supardan and colleagues, 2019)."], "against_photoemission": "This very pair wasn't compared. In the check's ZnO on GaN, the barrier for holes is 0.71 eV below one group's measured value. This design may miss by another amount.", "quench_ps": 14.7, "partly_crystallised": false, "strongest_bragg_peak_of_the_cations": 0.254, "barriers_ev": {"electrons": 0.295, "holes": 0.514}, "r2scan_gap_at_one_k_point_ev": 2.272, "largest_force_left_ev_angstrom": 0.067, "structure_from_learned_potential": {"lattice_angstrom": [[9.567, 5.524, 0.0], [-9.567, 5.524, 0.0], [0.0, 0.0, 46.262]], "sites_fractional": [["Ga", 0.0105, 0.5095, 0.6071], ["Ga", 0.1765, 0.84, 0.6076], ["Ga", 0.0071, 0.0042, 0.6061], ["Ga", 0.1718, 0.3367, 0.6059], ["Ga", 0.3406, 0.6716, 0.608], ["Ga", 0.336, 0.1701, 0.6043], ["Ga", 0.5062, 0.5036, 0.6057], ["Ga", 0.6757, 0.8413, 0.6063], ["Ga", 0.5081, 0.0069, 0.6062], ["Ga", 0.6747, 0.3398, 0.6057], ["Ga", 0.8426, 0.6724, 0.6055], ["Ga", 0.8401, 0.1733, 0.6061], ["N", 0.177, 0.6745, 0.5929], ["N", 0.3413, 0.0054, 0.5923], ["N", 0.1695, 0.1694, 0.5915], ["N", 0.3391, 0.5046, 0.593], ["N", 0.5072, 0.8383, 0.5932], ["N", 0.5059, 0.3367, 0.5923], ["N", 0.6738, 0.6728, 0.5929], ["N", 0.8411, 0.0065, 0.5925], ["N", 0.674, 0.1727, 0.5925], ["N", 0.8408, 0.5052, 0.5923], ["N", 0.0087, 0.839, 0.5927], ["N", 0.0058, 0.3397, 0.5931], ["Ga", 0.1683, 0.6679, 0.5508], ["Ga", 0.334, 1.0, 0.5503], ["Ga", 0.1666, 0.1668, 0.5498], ["Ga", 0.334, 0.501, 0.5506], ["Ga", 0.5004, 0.8335, 0.5508], ["Ga", 0.5009, 0.3338, 0.5501], ["Ga", 0.6677, 0.6676, 0.5504], ["Ga", 0.8344, 0.0008, 0.5503], ["Ga", 0.6674, 0.1672, 0.5503], ["Ga", 0.8346, 0.5006, 0.5503], ["Ga", 0.0016, 0.8343, 0.5505], ["Ga", 0.0007, 0.3344, 0.5506], ["N", 0.0, 0.5, 0.5365], ["N", 0.1667, 0.8333, 0.5365], ["N", 0.0, 0.0, 0.5365], ["N", 0.1667, 0.3333, 0.5365], ["N", 0.3333, 0.6667, 0.5365], ["N", 0.3333, 0.1667, 0.5365], ["N", 0.5, 0.5, 0.5365], ["N", 0.6667, 0.8333, 0.5365], ["N", 0.5, 0.0, 0.5365], ["N", 0.6667, 0.3333, 0.5365], ["N", 0.8333, 0.6667, 0.5365], ["N", 0.8333, 0.1667, 0.5365], ["Ga", 0.0, 0.5, 0.4942], ["Ga", 0.1667, 0.8333, 0.4942], ["Ga", 0.0, 0.0, 0.4942], ["Ga", 0.1667, 0.3333, 0.4942], ["Ga", 0.3333, 0.6667, 0.4942], ["Ga", 0.3333, 0.1667, 0.4942], ["Ga", 0.5, 0.5, 0.4942], ["Ga", 0.6667, 0.8333, 0.4942], ["Ga", 0.5, 0.0, 0.4942], ["Ga", 0.6667, 0.3333, 0.4942], ["Ga", 0.8333, 0.6667, 0.4942], ["Ga", 0.8333, 0.1667, 0.4942], ["N", 0.1667, 0.6667, 0.4804], ["N", 0.3333, 1.0, 0.4804], ["N", 0.1667, 0.1667, 0.4804], ["N", 0.3333, 0.5, 0.4804], ["N", 0.5, 0.8333, 0.4804], ["N", 0.5, 0.3333, 0.4804], ["N", 0.6667, 0.6667, 0.4804], ["N", 0.8333, 1.0, 0.4804], ["N", 0.6667, 0.1667, 0.4804], ["N", 0.8333, 0.5, 0.4804], ["N", 0.0, 0.8333, 0.4804], ["N", 1.0, 0.3333, 0.4804], ["Ga", 0.1667, 0.6667, 0.4381], ["Ga", 0.3333, 1.0, 0.4381], ["Ga", 0.1667, 0.1667, 0.4381], ["Ga", 0.3333, 0.5, 0.4381], ["Ga", 0.5, 0.8333, 0.4381], ["Ga", 0.5, 0.3333, 0.4381], ["Ga", 0.6667, 0.6667, 0.4381], ["Ga", 0.8333, 1.0, 0.4381], ["Ga", 0.6667, 0.1667, 0.4381], ["Ga", 0.8333, 0.5, 0.4381], ["Ga", 0.0, 0.8333, 0.4381], ["Ga", 1.0, 0.3333, 0.4381], ["N", 0.0, 0.5, 0.4242], ["N", 0.1667, 0.8333, 0.4242], ["N", 0.0, 0.0, 0.4242], ["N", 0.1667, 0.3333, 0.4242], ["N", 0.3333, 0.6667, 0.4242], ["N", 0.3333, 0.1667, 0.4242], ["N", 0.5, 0.5, 0.4242], ["N", 0.6667, 0.8333, 0.4242], ["N", 0.5, 0.0, 0.4242], ["N", 0.6667, 0.3333, 0.4242], ["N", 0.8333, 0.6667, 0.4242], ["N", 0.8333, 0.1667, 0.4242], ["Ga", 0.0, 0.5, 0.3819], ["Ga", 0.1667, 0.8333, 0.3819], ["Ga", 0.0, 0.0, 0.3819], ["Ga", 0.1667, 0.3333, 0.3819], ["Ga", 0.3333, 0.6667, 0.3819], ["Ga", 0.3333, 0.1667, 0.3819], ["Ga", 0.5, 0.5, 0.3819], ["Ga", 0.6667, 0.8333, 0.3819], ["Ga", 0.5, 0.0, 0.3819], ["Ga", 0.6667, 0.3333, 0.3819], ["Ga", 0.8333, 0.6667, 0.3819], ["Ga", 0.8333, 0.1667, 0.3819], ["N", 0.1667, 0.6667, 0.3681], ["N", 0.3333, 1.0, 0.3681], ["N", 0.1667, 0.1667, 0.3681], ["N", 0.3333, 0.5, 0.3681], ["N", 0.5, 0.8333, 0.3681], ["N", 0.5, 0.3333, 0.3681], ["N", 0.6667, 0.6667, 0.3681], ["N", 0.8333, 1.0, 0.3681], ["N", 0.6667, 0.1667, 0.3681], ["N", 0.8333, 0.5, 0.3681], ["N", 0.0, 0.8333, 0.3681], ["N", 1.0, 0.3333, 0.3681], ["H", 0.3333, 1.0, 0.346], ["H", 0.1667, 0.1667, 0.346], ["H", 0.3333, 0.5, 0.346], ["H", 0.5, 0.8333, 0.346], ["H", 0.6667, 0.6667, 0.346], ["H", 0.6667, 0.1667, 0.346], ["H", 0.8333, 0.5, 0.346], ["H", 0.0, 0.8333, 0.346], ["H", 1.0, 0.3333, 0.346], ["Ga", 0.9961, 0.5039, 0.0016], ["Ga", 0.1636, 0.8337, 0.0012], ["Ga", 0.9993, 0.0022, 0.0011], ["Ga", 0.1654, 0.3336, 0.0022], ["Ga", 0.3263, 0.6643, 0.9987], ["Ga", 0.3312, 0.1653, 0.0001], ["Ga", 0.4979, 0.5023, 0.0011], ["Ga", 0.6642, 0.8372, 0.0004], ["Ga", 0.4967, 0.0002, 0.9995], ["Ga", 0.6633, 0.3344, 0.9985], ["Ga", 0.8293, 0.6704, 0.0], ["Ga", 0.8313, 0.1676, 0.0003], ["N", 0.1641, 0.6678, 0.0145], ["N", 0.3317, 0.0003, 0.0142], ["N", 0.1674, 0.1674, 0.0146], ["N", 0.3316, 0.5023, 0.0144], ["N", 0.4934, 0.8325, 0.0129], ["N", 0.4976, 0.3333, 0.0132], ["N", 0.664, 0.6696, 0.0143], ["N", 0.8322, 0.0033, 0.0144], ["N", 0.664, 0.1678, 0.0129], ["N", 0.8269, 0.5012, 0.0136], ["N", 0.9968, 0.8336, 0.0143], ["N", 0.9966, 0.335, 0.0141], ["Ga", 0.167, 0.6669, 0.0564], ["Ga", 0.3334, 0.0002, 0.0562], ["Ga", 0.1671, 0.1665, 0.0565], ["Ga", 0.3335, 0.501, 0.0563], ["Ga", 0.4988, 0.833, 0.0556], ["Ga", 0.4999, 0.3332, 0.0558], ["Ga", 0.6667, 0.6672, 0.0562], ["Ga", 0.8333, 0.0004, 0.0563], ["Ga", 0.6663, 0.167, 0.0557], ["Ga", 0.832, 0.5001, 0.0559], ["Ga", 0.9996, 0.8331, 0.0563], ["Ga", 0.9993, 0.3333, 0.0563], ["N", 0.0, 0.5, 0.07], ["N", 0.1667, 0.8333, 0.07], ["N", 0.0, 0.0, 0.07], ["N", 0.1667, 0.3333, 0.07], ["N", 0.3333, 0.6667, 0.07], ["N", 0.3333, 0.1667, 0.07], ["N", 0.5, 0.5, 0.07], ["N", 0.6667, 0.8333, 0.07], ["N", 0.5, 0.0, 0.07], ["N", 0.6667, 0.3333, 0.07], ["N", 0.8333, 0.6667, 0.07], ["N", 0.8333, 0.1667, 0.07], ["Ga", 0.0, 0.5, 0.1123], ["Ga", 0.1667, 0.8333, 0.1123], ["Ga", 0.0, 0.0, 0.1123], ["Ga", 0.1667, 0.3333, 0.1123], ["Ga", 0.3333, 0.6667, 0.1123], ["Ga", 0.3333, 0.1667, 0.1123], ["Ga", 0.5, 0.5, 0.1123], ["Ga", 0.6667, 0.8333, 0.1123], ["Ga", 0.5, 0.0, 0.1123], ["Ga", 0.6667, 0.3333, 0.1123], ["Ga", 0.8333, 0.6667, 0.1123], ["Ga", 0.8333, 0.1667, 0.1123], ["N", 0.1667, 0.6667, 0.1261], ["N", 0.3333, 1.0, 0.1261], ["N", 0.1667, 0.1667, 0.1261], ["N", 0.3333, 0.5, 0.1261], ["N", 0.5, 0.8333, 0.1261], ["N", 0.5, 0.3333, 0.1261], ["N", 0.6667, 0.6667, 0.1261], ["N", 0.8333, 1.0, 0.1261], ["N", 0.6667, 0.1667, 0.1261], ["N", 0.8333, 0.5, 0.1261], ["N", 0.0, 0.8333, 0.1261], ["N", 1.0, 0.3333, 0.1261], ["Ga", 0.1667, 0.6667, 0.1684], ["Ga", 0.3333, 1.0, 0.1684], ["Ga", 0.1667, 0.1667, 0.1684], ["Ga", 0.3333, 0.5, 0.1684], ["Ga", 0.5, 0.8333, 0.1684], ["Ga", 0.5, 0.3333, 0.1684], ["Ga", 0.6667, 0.6667, 0.1684], ["Ga", 0.8333, 1.0, 0.1684], ["Ga", 0.6667, 0.1667, 0.1684], ["Ga", 0.8333, 0.5, 0.1684], ["Ga", 0.0, 0.8333, 0.1684], ["Ga", 1.0, 0.3333, 0.1684], ["N", 0.0, 0.5, 0.1823], ["N", 0.1667, 0.8333, 0.1823], ["N", 0.0, 0.0, 0.1823], ["N", 0.1667, 0.3333, 0.1823], ["N", 0.3333, 0.6667, 0.1823], ["N", 0.3333, 0.1667, 0.1823], ["N", 0.5, 0.5, 0.1823], ["N", 0.6667, 0.8333, 0.1823], ["N", 0.5, 0.0, 0.1823], ["N", 0.6667, 0.3333, 0.1823], ["N", 0.8333, 0.6667, 0.1823], ["N", 0.8333, 0.1667, 0.1823], ["Ga", 0.0, 0.5, 0.2246], ["Ga", 0.1667, 0.8333, 0.2246], ["Ga", 0.0, 0.0, 0.2246], ["Ga", 0.1667, 0.3333, 0.2246], ["Ga", 0.3333, 0.6667, 0.2246], ["Ga", 0.3333, 0.1667, 0.2246], ["Ga", 0.5, 0.5, 0.2246], ["Ga", 0.6667, 0.8333, 0.2246], ["Ga", 0.5, 0.0, 0.2246], ["Ga", 0.6667, 0.3333, 0.2246], ["Ga", 0.8333, 0.6667, 0.2246], ["Ga", 0.8333, 0.1667, 0.2246], ["N", 0.1667, 0.6667, 0.2384], ["N", 0.3333, 1.0, 0.2384], ["N", 0.1667, 0.1667, 0.2384], ["N", 0.3333, 0.5, 0.2384], ["N", 0.5, 0.8333, 0.2384], ["N", 0.5, 0.3333, 0.2384], ["N", 0.6667, 0.6667, 0.2384], ["N", 0.8333, 1.0, 0.2384], ["N", 0.6667, 0.1667, 0.2384], ["N", 0.8333, 0.5, 0.2384], ["N", 0.0, 0.8333, 0.2384], ["N", 1.0, 0.3333, 0.2384], ["H", 0.3333, 1.0, 0.2604], ["H", 0.1667, 0.1667, 0.2604], ["H", 0.3333, 0.5, 0.2604], ["H", 0.5, 0.8333, 0.2604], ["H", 0.6667, 0.6667, 0.2604], ["H", 0.6667, 0.1667, 0.2604], ["H", 0.8333, 0.5, 0.2604], ["H", 0.0, 0.8333, 0.2604], ["H", 1.0, 0.3333, 0.2604], ["O", 0.2904, 0.5524, 0.7603], ["Zn", 0.6754, 0.1786, 0.9389], ["Zn", 0.49, 0.3511, 0.9379], ["Zn", 0.3776, 0.4286, 0.763], ["O", 0.9869, 0.6563, 0.9168], ["O", 0.1278, 0.9868, 0.9135], ["O", 0.4414, 0.1007, 0.9078], ["O", 0.0287, 0.1826, 0.908], ["Zn", 0.403, 0.537, 0.6714], ["Zn", 0.1778, 0.382, 0.714], ["O", 0.6832, 0.3478, 0.6463], ["O", 0.1102, 0.4894, 0.9143], ["O", 0.0534, 0.1594, 0.8017], ["O", 0.0198, 0.5376, 0.646], ["Zn", 0.9484, 0.6255, 0.8774], ["Ti", 0.1904, 0.1969, 0.6692], ["O", 0.3271, 0.3425, 0.9166], ["O", 0.68, 0.0674, 0.7574], ["O", 0.1026, 0.3437, 0.8591], ["Zn", 0.1706, 0.6252, 0.6745], ["O", 0.2031, 0.0543, 0.6997], ["O", 0.6605, 0.3374, 0.9574], ["Zn", 0.6732, 0.1868, 0.6679], ["O", 0.7553, 0.2198, 0.7083], ["Zn", 0.5052, 0.2983, 0.8178], ["Zn", 0.112, 0.7704, 0.8287], ["Zn", 0.6708, 0.1604, 0.7951], ["O", 0.3505, 0.6394, 0.8337], ["O", 0.671, 0.8515, 0.9612], ["Ti", 0.1495, 0.648, 0.9345], ["O", 0.306, 0.5812, 0.7011], ["O", 0.5422, 0.208, 0.8519], ["Ti", 0.1662, 0.6172, 0.7708], ["O", 0.5712, 0.941, 0.8701], ["Zn", 0.6614, 0.4813, 0.7738], ["O", 0.8115, 0.2181, 0.8281], ["Ti", 0.6229, 0.5759, 0.8784], ["O", 0.2839, 0.8803, 0.8527], ["O", 0.4671, 0.4405, 0.8598], ["O", 0.8536, 0.6809, 0.6458], ["O", 0.8339, 0.1729, 0.9588], ["Zn", 0.9057, 0.8518, 0.7745], ["O", 0.513, 0.3889, 0.7422], ["O", 0.657, 0.4613, 0.9063], ["Zn", 0.386, 0.2129, 0.722], ["O", 0.0001, 0.5647, 0.7486], ["Zn", 0.6543, 0.686, 0.9442], ["Zn", 0.817, 0.5151, 0.9394], ["O", 0.754, 0.9805, 0.6987], ["Zn", 0.1469, 0.0713, 0.8162], ["O", 0.8229, 0.6797, 0.9595], ["Zn", 0.1579, 0.5153, 0.8374], ["O", 0.0004, 0.8556, 0.8179], ["O", 0.7595, 0.8422, 0.8001], ["O", 0.0229, 0.1601, 0.6922], ["O", 0.4962, 0.1778, 0.69], ["Ti", 0.9078, 0.4065, 0.7214], ["Zn", 0.8847, 0.4206, 0.8154], ["Ti", 0.3358, 0.9969, 0.9386], ["O", 0.0677, 0.4578, 0.7973], ["O", 0.0087, 0.5708, 0.844], ["O", 0.5931, 0.6411, 0.6971], ["O", 0.496, 0.4567, 0.7984], ["Zn", 0.9665, 0.1831, 0.8343], ["Zn", 0.3512, 0.0229, 0.6651], ["O", 0.3354, 0.1086, 0.8094], ["Zn", 0.0852, 0.3036, 0.7759], ["Zn", 0.6489, 0.5236, 0.7166], ["Ti", 0.9524, 0.7095, 0.7259], ["Zn", 0.4718, 0.5705, 0.8267], ["Ti", 0.822, 0.1083, 0.7327], ["O", 0.3264, 0.1739, 0.6445], ["O", 0.0052, 0.0076, 0.9616], ["O", 0.4984, 0.509, 0.9611], ["Ti", 0.8699, 0.0434, 0.6674], ["O", 0.6995, 0.3538, 0.7966], ["O", 0.8919, 0.9949, 0.7463], ["O", 0.3315, 0.3366, 0.6905], ["O", 0.1847, 0.123, 0.8615], ["O", 0.1684, 0.8357, 0.9612], ["O", 0.3309, 0.1525, 0.9593], ["Ti", 0.0211, 0.0341, 0.8903], ["O", 0.7872, 0.6506, 0.7523], ["O", 0.0588, 0.8683, 0.7491], ["O", 0.5253, 0.5039, 0.6456], ["O", 0.8973, 0.9899, 0.8544], ["O", 0.2146, 0.7651, 0.7956], ["O", 0.2862, 0.6309, 0.9593], ["Ti", 0.4061, 0.7227, 0.728], ["Zn", 0.4011, 0.9086, 0.8868], ["Zn", 0.974, 0.3202, 0.8905], ["O", 0.813, 0.6672, 0.8618], ["O", 0.2852, 0.7686, 0.7441], ["O", 0.9868, 0.5079, 0.9616], ["Zn", 0.5186, 0.8528, 0.664], ["O", 0.8412, 0.9085, 0.9077], ["O", 0.8162, 0.5064, 0.705], ["Zn", 0.0813, 0.0672, 0.7297], ["O", 0.1596, 0.327, 0.9625], ["Zn", 0.5032, 0.3279, 0.6631], ["O", 0.5691, 0.7669, 0.7481], ["O", 0.5185, 0.0168, 0.6465], ["Zn", 0.6992, 0.6898, 0.6622], ["O", 0.6359, 0.7248, 0.8499], ["O", 0.3908, 0.0567, 0.7455], ["O", 0.4712, 0.8793, 0.7032], ["O", 0.3561, 0.6767, 0.6482], ["Zn", 0.0075, 0.3469, 0.9475], ["O", 0.0063, 0.009, 0.6474], ["O", 0.9451, 0.2857, 0.7467], ["Zn", 0.6794, 0.1353, 0.8593], ["Zn", 0.6014, 0.283, 0.8896], ["Zn", 0.4212, 0.8338, 0.8331], ["O", 0.5234, 0.9634, 0.8025], ["Zn", 0.9999, 0.8357, 0.9406], ["O", 0.0408, 0.4372, 0.6981], ["Zn", 0.3345, 0.077, 0.854], ["O", 0.6946, 0.8583, 0.6471], ["O", 0.1774, 0.3187, 0.6451], ["O", 0.5774, 0.6643, 0.9057], ["Zn", 0.0277, 0.8374, 0.6682], ["Zn", 0.6691, 0.8544, 0.8859], ["O", 0.1918, 0.8657, 0.647], ["O", 0.4924, 0.0225, 0.9591], ["Zn", 0.7275, 0.8084, 0.7214], ["O", 0.8288, 0.1587, 0.647], ["Ti", 0.8242, 0.822, 0.8355], ["Zn", 0.2675, 0.3233, 0.8758], ["Zn", 0.3563, 0.9719, 0.7845], ["Zn", 0.2331, 0.9026, 0.7246], ["Zn", 0.8525, 0.5132, 0.6627], ["Zn", 0.8394, 0.0025, 0.9438], ["O", 0.0985, 0.7379, 0.6995], ["O", 0.8871, 0.7972, 0.7007], ["O", 0.2854, 0.8163, 0.918], ["O", 0.7677, 0.2447, 0.8986], ["Zn", 0.6254, 0.8851, 0.7815], ["Zn", 0.5453, 0.0697, 0.722], ["Zn", 0.1723, 0.1749, 0.94], ["Zn", 0.3226, 0.4877, 0.941], ["O", 0.1984, 0.2727, 0.7452]]}, "structure_after_r2scan": {"lattice_angstrom": [[9.567, 5.524, 0.0], [-9.567, 5.524, 0.0], [0.0, 0.0, 46.262]], "sites_fractional": [["Ga", 0.0081, 0.5064, 0.6073], ["Ga", 0.1737, 0.8369, 0.6076], ["Ga", 0.0041, 0.0007, 0.6062], ["Ga", 0.1692, 0.3332, 0.6059], ["Ga", 0.3381, 0.668, 0.608], ["Ga", 0.3334, 0.167, 0.6044], ["Ga", 0.5037, 0.5002, 0.6059], ["Ga", 0.6729, 0.8377, 0.6064], ["Ga", 0.5054, 0.0033, 0.6063], ["Ga", 0.6723, 0.3364, 0.6057], ["Ga", 0.8401, 0.6691, 0.6057], ["Ga", 0.8376, 0.1701, 0.6063], ["N", 0.1746, 0.6715, 0.593], ["N", 0.339, 0.0025, 0.5923], ["N", 0.1671, 0.1662, 0.5915], ["N", 0.3368, 0.5011, 0.593], ["N", 0.5049, 0.8353, 0.5932], ["N", 0.5037, 0.3338, 0.5923], ["N", 0.6713, 0.6695, 0.5929], ["N", 0.8387, 0.0037, 0.5926], ["N", 0.6718, 0.1695, 0.5925], ["N", 0.8386, 0.5022, 0.5923], ["N", 0.0062, 0.836, 0.5927], ["N", 0.0034, 0.3367, 0.5932], ["Ga", 0.168, 0.6676, 0.5509], ["Ga", 0.3338, 0.9997, 0.5504], ["Ga", 0.1663, 0.1665, 0.5499], ["Ga", 0.3337, 0.5006, 0.5507], ["Ga", 0.5002, 0.8332, 0.5508], ["Ga", 0.5007, 0.3335, 0.5502], ["Ga", 0.6674, 0.6673, 0.5506], ["Ga", 0.8341, 0.0006, 0.5504], ["Ga", 0.6672, 0.1669, 0.5504], ["Ga", 0.8344, 0.5004, 0.5504], ["Ga", 0.0013, 0.834, 0.5505], ["Ga", 0.0004, 0.3341, 0.5508], ["N", 0.0, 0.5, 0.5365], ["N", 0.1667, 0.8333, 0.5365], ["N", 0.0, 0.0, 0.5365], ["N", 0.1667, 0.3333, 0.5365], ["N", 0.3333, 0.6667, 0.5365], ["N", 0.3333, 0.1667, 0.5365], ["N", 0.5, 0.5, 0.5365], ["N", 0.6667, 0.8333, 0.5365], ["N", 0.5, 0.0, 0.5365], ["N", 0.6667, 0.3333, 0.5365], ["N", 0.8333, 0.6667, 0.5365], ["N", 0.8333, 0.1667, 0.5365], ["Ga", 0.0, 0.5, 0.4942], ["Ga", 0.1667, 0.8333, 0.4942], ["Ga", 0.0, 0.0, 0.4942], ["Ga", 0.1667, 0.3333, 0.4942], ["Ga", 0.3333, 0.6667, 0.4942], ["Ga", 0.3333, 0.1667, 0.4942], ["Ga", 0.5, 0.5, 0.4942], ["Ga", 0.6667, 0.8333, 0.4942], ["Ga", 0.5, 0.0, 0.4942], ["Ga", 0.6667, 0.3333, 0.4942], ["Ga", 0.8333, 0.6667, 0.4942], ["Ga", 0.8333, 0.1667, 0.4942], ["N", 0.1667, 0.6667, 0.4804], ["N", 0.3333, 1.0, 0.4804], ["N", 0.1667, 0.1667, 0.4804], ["N", 0.3333, 0.5, 0.4804], ["N", 0.5, 0.8333, 0.4804], ["N", 0.5, 0.3333, 0.4804], ["N", 0.6667, 0.6667, 0.4804], ["N", 0.8333, 1.0, 0.4804], ["N", 0.6667, 0.1667, 0.4804], ["N", 0.8333, 0.5, 0.4804], ["N", 0.0, 0.8333, 0.4804], ["N", 1.0, 0.3333, 0.4804], ["Ga", 0.1667, 0.6667, 0.4381], ["Ga", 0.3333, 1.0, 0.4381], ["Ga", 0.1667, 0.1667, 0.4381], ["Ga", 0.3333, 0.5, 0.4381], ["Ga", 0.5, 0.8333, 0.4381], ["Ga", 0.5, 0.3333, 0.4381], ["Ga", 0.6667, 0.6667, 0.4381], ["Ga", 0.8333, 1.0, 0.4381], ["Ga", 0.6667, 0.1667, 0.4381], ["Ga", 0.8333, 0.5, 0.4381], ["Ga", 0.0, 0.8333, 0.4381], ["Ga", 1.0, 0.3333, 0.4381], ["N", 0.0, 0.5, 0.4242], ["N", 0.1667, 0.8333, 0.4242], ["N", 0.0, 0.0, 0.4242], ["N", 0.1667, 0.3333, 0.4242], ["N", 0.3333, 0.6667, 0.4242], ["N", 0.3333, 0.1667, 0.4242], ["N", 0.5, 0.5, 0.4242], ["N", 0.6667, 0.8333, 0.4242], ["N", 0.5, 0.0, 0.4242], ["N", 0.6667, 0.3333, 0.4242], ["N", 0.8333, 0.6667, 0.4242], ["N", 0.8333, 0.1667, 0.4242], ["Ga", 0.0, 0.5, 0.3819], ["Ga", 0.1667, 0.8333, 0.3819], ["Ga", 0.0, 0.0, 0.3819], ["Ga", 0.1667, 0.3333, 0.3819], ["Ga", 0.3333, 0.6667, 0.3819], ["Ga", 0.3333, 0.1667, 0.3819], ["Ga", 0.5, 0.5, 0.3819], ["Ga", 0.6667, 0.8333, 0.3819], ["Ga", 0.5, 0.0, 0.3819], ["Ga", 0.6667, 0.3333, 0.3819], ["Ga", 0.8333, 0.6667, 0.3819], ["Ga", 0.8333, 0.1667, 0.3819], ["N", 0.1667, 0.6667, 0.3681], ["N", 0.3333, 1.0, 0.3681], ["N", 0.1667, 0.1667, 0.3681], ["N", 0.3333, 0.5, 0.3681], ["N", 0.5, 0.8333, 0.3681], ["N", 0.5, 0.3333, 0.3681], ["N", 0.6667, 0.6667, 0.3681], ["N", 0.8333, 1.0, 0.3681], ["N", 0.6667, 0.1667, 0.3681], ["N", 0.8333, 0.5, 0.3681], ["N", 0.0, 0.8333, 0.3681], ["N", 1.0, 0.3333, 0.3681], ["H", 0.3333, 1.0, 0.346], ["H", 0.1667, 0.1667, 0.346], ["H", 0.3333, 0.5, 0.346], ["H", 0.5, 0.8333, 0.346], ["H", 0.6667, 0.6667, 0.346], ["H", 0.6667, 0.1667, 0.346], ["H", 0.8333, 0.5, 0.346], ["H", 0.0, 0.8333, 0.346], ["H", 1.0, 0.3333, 0.346], ["Ga", 0.9951, 0.5013, 0.0014], ["Ga", 0.1625, 0.8313, 0.0012], ["Ga", 0.9979, 0.9993, 0.0009], ["Ga", 0.1645, 0.3307, 0.0019], ["Ga", 0.3244, 0.6607, 0.9983], ["Ga", 0.3298, 0.1623, 0.9998], ["Ga", 0.4967, 0.4993, 0.0008], ["Ga", 0.6628, 0.8342, 0.0001], ["Ga", 0.4959, 0.9976, 0.9997], ["Ga", 0.6623, 0.3317, 0.9985], ["Ga", 0.8279, 0.6674, 0.9998], ["Ga", 0.8302, 0.1649, 0.0001], ["N", 0.1633, 0.6654, 0.0144], ["N", 0.3309, 0.998, 0.0142], ["N", 0.1662, 0.1645, 0.0145], ["N", 0.3306, 0.4996, 0.0142], ["N", 0.492, 0.8293, 0.0128], ["N", 0.4965, 0.3306, 0.0131], ["N", 0.6627, 0.6669, 0.0141], ["N", 0.8309, 0.0005, 0.0143], ["N", 0.6634, 0.1656, 0.013], ["N", 0.8261, 0.4989, 0.0136], ["N", 0.9956, 0.831, 0.0142], ["N", 0.9959, 0.3326, 0.014], ["Ga", 0.167, 0.6667, 0.0562], ["Ga", 0.3333, 1.0, 0.0561], ["Ga", 0.167, 0.1662, 0.0564], ["Ga", 0.3334, 0.5007, 0.0561], ["Ga", 0.4985, 0.8325, 0.0554], ["Ga", 0.4997, 0.3329, 0.0557], ["Ga", 0.6666, 0.667, 0.0561], ["Ga", 0.8331, 0.0002, 0.0562], ["Ga", 0.6663, 0.1668, 0.0556], ["Ga", 0.8319, 0.5, 0.0559], ["Ga", 0.9993, 0.8328, 0.0562], ["Ga", 0.9993, 0.3331, 0.0562], ["N", 0.0, 0.5, 0.07], ["N", 0.1667, 0.8333, 0.07], ["N", 0.0, 0.0, 0.07], ["N", 0.1667, 0.3333, 0.07], ["N", 0.3333, 0.6667, 0.07], ["N", 0.3333, 0.1667, 0.07], ["N", 0.5, 0.5, 0.07], ["N", 0.6667, 0.8333, 0.07], ["N", 0.5, 0.0, 0.07], ["N", 0.6667, 0.3333, 0.07], ["N", 0.8333, 0.6667, 0.07], ["N", 0.8333, 0.1667, 0.07], ["Ga", 0.0, 0.5, 0.1123], ["Ga", 0.1667, 0.8333, 0.1123], ["Ga", 0.0, 0.0, 0.1123], ["Ga", 0.1667, 0.3333, 0.1123], ["Ga", 0.3333, 0.6667, 0.1123], ["Ga", 0.3333, 0.1667, 0.1123], ["Ga", 0.5, 0.5, 0.1123], ["Ga", 0.6667, 0.8333, 0.1123], ["Ga", 0.5, 0.0, 0.1123], ["Ga", 0.6667, 0.3333, 0.1123], ["Ga", 0.8333, 0.6667, 0.1123], ["Ga", 0.8333, 0.1667, 0.1123], ["N", 0.1667, 0.6667, 0.1261], ["N", 0.3333, 1.0, 0.1261], ["N", 0.1667, 0.1667, 0.1261], ["N", 0.3333, 0.5, 0.1261], ["N", 0.5, 0.8333, 0.1261], ["N", 0.5, 0.3333, 0.1261], ["N", 0.6667, 0.6667, 0.1261], ["N", 0.8333, 1.0, 0.1261], ["N", 0.6667, 0.1667, 0.1261], ["N", 0.8333, 0.5, 0.1261], ["N", 0.0, 0.8333, 0.1261], ["N", 1.0, 0.3333, 0.1261], ["Ga", 0.1667, 0.6667, 0.1684], ["Ga", 0.3333, 1.0, 0.1684], ["Ga", 0.1667, 0.1667, 0.1684], ["Ga", 0.3333, 0.5, 0.1684], ["Ga", 0.5, 0.8333, 0.1684], ["Ga", 0.5, 0.3333, 0.1684], ["Ga", 0.6667, 0.6667, 0.1684], ["Ga", 0.8333, 1.0, 0.1684], ["Ga", 0.6667, 0.1667, 0.1684], ["Ga", 0.8333, 0.5, 0.1684], ["Ga", 0.0, 0.8333, 0.1684], ["Ga", 1.0, 0.3333, 0.1684], ["N", 0.0, 0.5, 0.1823], ["N", 0.1667, 0.8333, 0.1823], ["N", 0.0, 0.0, 0.1823], ["N", 0.1667, 0.3333, 0.1823], ["N", 0.3333, 0.6667, 0.1823], ["N", 0.3333, 0.1667, 0.1823], ["N", 0.5, 0.5, 0.1823], ["N", 0.6667, 0.8333, 0.1823], ["N", 0.5, 0.0, 0.1823], ["N", 0.6667, 0.3333, 0.1823], ["N", 0.8333, 0.6667, 0.1823], ["N", 0.8333, 0.1667, 0.1823], ["Ga", 0.0, 0.5, 0.2246], ["Ga", 0.1667, 0.8333, 0.2246], ["Ga", 0.0, 0.0, 0.2246], ["Ga", 0.1667, 0.3333, 0.2246], ["Ga", 0.3333, 0.6667, 0.2246], ["Ga", 0.3333, 0.1667, 0.2246], ["Ga", 0.5, 0.5, 0.2246], ["Ga", 0.6667, 0.8333, 0.2246], ["Ga", 0.5, 0.0, 0.2246], ["Ga", 0.6667, 0.3333, 0.2246], ["Ga", 0.8333, 0.6667, 0.2246], ["Ga", 0.8333, 0.1667, 0.2246], ["N", 0.1667, 0.6667, 0.2384], ["N", 0.3333, 1.0, 0.2384], ["N", 0.1667, 0.1667, 0.2384], ["N", 0.3333, 0.5, 0.2384], ["N", 0.5, 0.8333, 0.2384], ["N", 0.5, 0.3333, 0.2384], ["N", 0.6667, 0.6667, 0.2384], ["N", 0.8333, 1.0, 0.2384], ["N", 0.6667, 0.1667, 0.2384], ["N", 0.8333, 0.5, 0.2384], ["N", 0.0, 0.8333, 0.2384], ["N", 1.0, 0.3333, 0.2384], ["H", 0.3333, 1.0, 0.2604], ["H", 0.1667, 0.1667, 0.2604], ["H", 0.3333, 0.5, 0.2604], ["H", 0.5, 0.8333, 0.2604], ["H", 0.6667, 0.6667, 0.2604], ["H", 0.6667, 0.1667, 0.2604], ["H", 0.8333, 0.5, 0.2604], ["H", 0.0, 0.8333, 0.2604], ["H", 1.0, 0.3333, 0.2604], ["O", 0.2784, 0.5368, 0.7594], ["Zn", 0.6719, 0.1702, 0.9389], ["Zn", 0.4846, 0.3425, 0.9377], ["Zn", 0.3661, 0.4131, 0.7628], ["O", 0.9806, 0.6444, 0.9166], ["O", 0.1158, 0.9733, 0.9128], ["O", 0.4322, 0.0864, 0.9077], ["O", 0.0162, 0.167, 0.9084], ["Zn", 0.3993, 0.5309, 0.6719], ["Zn", 0.1701, 0.3716, 0.7144], ["O", 0.6788, 0.3408, 0.6462], ["O", 0.1021, 0.4764, 0.9139], ["O", 0.0404, 0.1438, 0.8014], ["O", 0.015, 0.5294, 0.6461], ["Zn", 0.9344, 0.6084, 0.8774], ["Ti", 0.1836, 0.1892, 0.6691], ["O", 0.3192, 0.3301, 0.9163], ["O", 0.6684, 0.0508, 0.7576], ["O", 0.0895, 0.3267, 0.859], ["Zn", 0.1631, 0.6129, 0.6751], ["O", 0.1937, 0.042, 0.699], ["O", 0.6572, 0.3298, 0.9575], ["Zn", 0.6668, 0.1789, 0.668], ["O", 0.7443, 0.206, 0.7085], ["Zn", 0.4925, 0.2809, 0.8173], ["Zn", 0.0971, 0.7524, 0.8287], ["Zn", 0.658, 0.1431, 0.7949], ["O", 0.3371, 0.6223, 0.8333], ["O", 0.6687, 0.8456, 0.961], ["Ti", 0.1427, 0.6352, 0.9339], ["O", 0.2951, 0.5705, 0.7007], ["O", 0.5289, 0.1915, 0.8517], ["Ti", 0.1552, 0.603, 0.7708], ["O", 0.5574, 0.9236, 0.8696], ["Zn", 0.6496, 0.4661, 0.7738], ["O", 0.7984, 0.2004, 0.8279], ["Ti", 0.6096, 0.5608, 0.8782], ["O", 0.2698, 0.8641, 0.8527], ["O", 0.4543, 0.4243, 0.8597], ["O", 0.85, 0.6746, 0.6458], ["O", 0.831, 0.1667, 0.9588], ["Zn", 0.8934, 0.8356, 0.7744], ["O", 0.5032, 0.3772, 0.7418], ["O", 0.648, 0.4468, 0.9059], ["Zn", 0.3776, 0.2011, 0.7219], ["O", 0.9916, 0.5519, 0.7483], ["Zn", 0.6516, 0.6809, 0.9434], ["Zn", 0.8101, 0.5059, 0.9391], ["O", 0.7471, 0.9707, 0.6984], ["Zn", 0.1333, 0.055, 0.8155], ["O", 0.8193, 0.6723, 0.9592], ["Zn", 0.1444, 0.4978, 0.8372], ["O", 0.9872, 0.8392, 0.8176], ["O", 0.746, 0.8245, 0.8], ["O", 0.0165, 0.1497, 0.6922], ["O", 0.4885, 0.1699, 0.6898], ["Ti", 0.8972, 0.3918, 0.7216], ["Zn", 0.8722, 0.4025, 0.8152], ["Ti", 0.3329, 0.9861, 0.9393], ["O", 0.0565, 0.4432, 0.797], ["O", 0.9943, 0.5526, 0.844], ["O", 0.5863, 0.6307, 0.6971], ["O", 0.4834, 0.4398, 0.7982], ["Zn", 0.9532, 0.1647, 0.8343], ["Zn", 0.3448, 0.0157, 0.6651], ["O", 0.3217, 0.0924, 0.8089], ["Zn", 0.0734, 0.2893, 0.7759], ["Zn", 0.6415, 0.5129, 0.7167], ["Ti", 0.944, 0.6964, 0.7261], ["Zn", 0.4582, 0.5531, 0.8266], ["Ti", 0.8111, 0.0945, 0.7331], ["O", 0.321, 0.168, 0.6444], ["O", 0.0017, 0.0001, 0.9614], ["O", 0.4957, 0.5024, 0.9608], ["Ti", 0.864, 0.0363, 0.6674], ["O", 0.6872, 0.3367, 0.7962], ["O", 0.881, 0.9797, 0.7459], ["O", 0.3213, 0.3284, 0.6907], ["O", 0.1703, 0.1073, 0.8611], ["O", 0.165, 0.8309, 0.9612], ["O", 0.328, 0.1444, 0.9591], ["Ti", 0.0086, 0.0189, 0.8899], ["O", 0.7784, 0.6345, 0.7522], ["O", 0.0501, 0.857, 0.7488], ["O", 0.5202, 0.4965, 0.6457], ["O", 0.8841, 0.9728, 0.8541], ["O", 0.2013, 0.7504, 0.7955], ["O", 0.2797, 0.6208, 0.9592], ["Ti", 0.3959, 0.7099, 0.7282], ["Zn", 0.3889, 0.8962, 0.8864], ["Zn", 0.9628, 0.3042, 0.8904], ["O", 0.7996, 0.6504, 0.8615], ["O", 0.2767, 0.7569, 0.7446], ["O", 0.9831, 0.5009, 0.9616], ["Zn", 0.5125, 0.845, 0.6643], ["O", 0.8278, 0.893, 0.9074], ["O", 0.8076, 0.4937, 0.705], ["Zn", 0.0718, 0.0539, 0.7296], ["O", 0.157, 0.3191, 0.9624], ["Zn", 0.4989, 0.3212, 0.6631], ["O", 0.5583, 0.7524, 0.7479], ["O", 0.5128, 0.0092, 0.6465], ["Zn", 0.6961, 0.6834, 0.6625], ["O", 0.6223, 0.7079, 0.8498], ["O", 0.3815, 0.0441, 0.7451], ["O", 0.4618, 0.8674, 0.7034], ["O", 0.3528, 0.6693, 0.648], ["Zn", 0.0048, 0.3391, 0.9476], ["O", 0.9996, 0.0016, 0.6472], ["O", 0.9319, 0.2714, 0.7472], ["Zn", 0.6652, 0.1172, 0.8587], ["Zn", 0.5909, 0.2683, 0.8892], ["Zn", 0.4058, 0.8162, 0.8328], ["O", 0.5092, 0.9466, 0.8024], ["Zn", 0.9958, 0.8261, 0.9405], ["O", 0.0297, 0.4218, 0.6983], ["Zn", 0.3205, 0.0611, 0.8533], ["O", 0.6895, 0.851, 0.6471], ["O", 0.1692, 0.3097, 0.6449], ["O", 0.564, 0.6484, 0.9057], ["Zn", 0.0235, 0.832, 0.6689], ["Zn", 0.6561, 0.8387, 0.8855], ["O", 0.1861, 0.8601, 0.6469], ["O", 0.4911, 0.0147, 0.9592], ["Zn", 0.7187, 0.7984, 0.7212], ["O", 0.8235, 0.1527, 0.6471], ["Ti", 0.8112, 0.8046, 0.8353], ["Zn", 0.2561, 0.3075, 0.8755], ["Zn", 0.3423, 0.9555, 0.784], ["Zn", 0.2245, 0.8898, 0.7244], ["Zn", 0.848, 0.5068, 0.663], ["Zn", 0.8373, 0.9959, 0.9431], ["O", 0.0903, 0.7265, 0.6995], ["O", 0.8775, 0.7832, 0.7008], ["O", 0.2802, 0.8054, 0.9186], ["O", 0.7569, 0.2289, 0.8983], ["Zn", 0.6115, 0.8679, 0.7818], ["Zn", 0.5365, 0.0572, 0.722], ["Zn", 0.1666, 0.1642, 0.9394], ["Zn", 0.3199, 0.4793, 0.9405], ["O", 0.1866, 0.2581, 0.7452]]}, "definitions": "The barrier for holes is the channel's valence edge less the insulator's, and that for electrons is the insulator's conduction edge less the channel's. By our own rule, the glass's valence edge passes over one filled level for every 20 anions, which in oxides usually puts it 0.2 to 0.7 eV under the highest, and with nitrogen can put it further. Its conduction edge passes over up to as many empty levels that are spread over fewer than ten atoms.", "run_times": ["r²SCAN and HSE06 on the channel's crystal (4 atoms): 11 s on 16 vCPUs (Intel Xeon).", "melt, quench and vibrations of the glass with PET-MAD, 6 runs (132 atoms): 2,173 to 2,420 s each on 4 vCPUs (AMD EPYC).", "r²SCAN relaxation of the glass in the DFT code, 6 runs (132 atoms): 250 to 1,624 s each on 16 vCPUs (AMD EPYC, Intel Xeon).", "levels of the glass in the DFT code, once with HSE06 and twice with dielectric-dependent PBE0, 6 runs (132 atoms): 538 to 2,288 s each on 16 vCPUs (AMD EPYC, Intel Xeon).", "melt and quench of the insulator on the channel with PET-MAD, 10 runs (309 atoms): 741 to 1,540 s each on 16 vCPUs (AMD EPYC, Intel Xeon).", "r²SCAN relaxation of the stack in the DFT code, 10 runs (399 atoms): 475 to 1,483 s each on 16 vCPUs (AMD EPYC, Intel Xeon)."]}